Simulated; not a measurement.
{"material": "CuZn(110) on YF₃(111) (β-YF₃ structure)", "family": "metal films on oxides and halides", "design": {"metal": "CuZn(110)", "substrate": "YF3(111)"}, "interface": "CuZn(110) on YF₃(111) (β-YF₃ structure)", "metal_structure": "caesium chloride", "model": "A clean film on a clean face, at 0 K. It is strained to a common cell with at least six of its atoms to a layer, and never to a smaller one or a multiple of that, even where the two lattices match, so it usually meets the face at many different sites. The work of adhesion is the work to part them, or twice the metal's surface energy if that is less. The contact angle follows from it by the Young–Dupré equation.", "method": "r²SCAN+rVV10 with PAW at 450 eV, in the DFT code. The learned potential PET-MAD searched for the face's reconstruction and the film's placing, and DFT relaxed the lowest that it found, with the ceramic's lower half held and the film's outer layers rigid. There is no dipole correction. Each material's crystal and surface energy, and an insulator's band edges, were calculated once beforehand, and aren't among this design's timed runs.", "check_against_measurements": {"summary": "The work of adhesion was compared with published wetting, mostly read at second hand (Harding 1970, Ogino 1973, Li 1992, Gladkikh 2015, and others). Nearly all is of liquid drops, whose works were divided by 0.78, the median ratio of the liquids' measured tensions to the calculated surface energies. On 46 pairs, changes were 0.73 J/m² off, against 0.84 for predicting none, but changes of substrate alone were no better than predicting none, and Fe, Co and Ni on silica came out about 1 J/m² too low. So the least change is supported only for a change of metal. A single contact angle, fitted to all pairs, does better, at 0.60. Pairs that reacted in the laboratory were left out, though some are allowed here, such as Ti on MgO. The angle was not scored, and the height and the barrier are unchecked. Three pairs that were found later, on Y₂O₃ and BaTiO₃, were missed by 0.4 to 0.6 J/m², and leave those figures nearly as they are. Only 16 of the listed crystals were compared, so the rest are unchecked, as are films of Sb, Bi and compounds.", "properties": {"work of adhesion": {"bar": "missed, with an error in a change of 0.73 J/m² where at most 0.45 was allowed, and 73% of signs right where 80% were needed", "least_change_taken_as_resolved": "0.8 J/m²"}}, "failed": {"a work of adhesion's change between two substrates": "an error in a change of 0.68 J/m², against a bar of 0.45 and 0.60 for predicting no change"}}, "warnings": ["The film is perfectly ordered, and none of its elements is let gather at a face. Its contact angle is only formal."], "work_of_adhesion_J_per_m2": 0.48, "work_to_part_J_per_m2": 0.48, "work_to_part_before_sides_relax_J_per_m2": 0.62, "work_to_part_by_PET_MAD_J_per_m2": 0.32, "given_back_as_sides_relax_J_per_m2": {"film": 0.03, "ceramic": 0.1}, "contact_angle_degrees": 135, "metal_surface_energy_J_per_m2": 1.61, "ceramic_surface_energy_mean_of_both_faces_J_per_m2": 0.97, "first_layer_above_highest_ceramic_atom_angstrom": 2.07, "first_layer_to_nearest_ceramic_atom": {"Cu–F": {"least_angstrom": 2.15, "mean_angstrom": 2.99, "film_atoms": 10, "film_atoms_near_the_least": 2, "near_means_within_angstrom": 0.35}, "Cu–Y": {"least_angstrom": 3.28, "mean_angstrom": 3.85, "film_atoms": 10, "film_atoms_near_the_least": 3, "near_means_within_angstrom": 0.35}, "Zn–F": {"least_angstrom": 2.07, "mean_angstrom": 2.84, "film_atoms": 10, "film_atoms_near_the_least": 3, "near_means_within_angstrom": 0.35}, "Zn–Y": {"least_angstrom": 3.27, "mean_angstrom": 3.73, "film_atoms": 10, "film_atoms_near_the_least": 3, "near_means_within_angstrom": 0.35}}, "in_the_top_angstrom_of_a_cell_of_the_bare_face": "4 F", "area_angstrom2": 119.0, "film_principal_strains": [0.0232, -0.026], "angle_as_laid_between_film_shortest_in_plane_bond_and_face_shortest_repeat_degrees": 37.2, "k_mesh": [3, 2, 1], "electron_barrier_with_HSE06_edges_eV": 4.23, "ceramic_HSE06_gap_on_its_mesh_eV": 10.32, "barrier_range_over_the_middle_atoms_eV": 0.62, "barrier_definition": "The bulk's HSE06 conduction edge, lined up on the electrostatic potential at the slab's middle atoms, less the slab's r²SCAN+rVV10 Fermi level. The range is the span of those atoms' line-ups. That span is between single sites of a thin, relaxed slab, and isn't the mean's error. In 173 test designs the innermost atoms alone moved the mean by at most about 0.25 eV.", "bulk_HSE06_and_r2SCAN_edges_seconds_on_16_CPUs": 31, "crystals": ["YF₃ is indexed in Pnma, with a = 6.364 Å, b = 6.838 Å, c = 4.347 Å, as DFT relaxed it. It started from the Crystallography Open Database's entry 4124705, which PET-MAD relaxed first.", "CuZn is indexed in Pm-3m, with a = 2.906 Å, as DFT relaxed it. It started from the Crystallography Open Database's entry 9008814, which PET-MAD relaxed first."], "structure_relaxed_by_PET_MAD": {"cell_angstrom": [[2.452, 7.723, 0.0], [-12.963, 7.723, 0.0], [0.0, 0.0, 28.632]], "elements": ["F", "F", "F", "F", "F", "F", "F", "F", "Y", "Y", "F", "F", "F", "F", "Y", "Y", "Y", "Y", "F", "F", "F", "F", "Y", "Y", "F", "F", "F", "F", "F", "F", "F", "F", "F", "F", "F", "F", "F", "F", "F", "F", "Y", "Y", "F", "F", "F", "F", "Y", "Y", "Y", "Y", "F", "F", "F", "F", "Y", "Y", "F", "F", "F", "F", "F", "F", "F", "F", "F", "F", "F", "F", "F", "F", "F", "F", "Y", "Y", "F", "F", "F", "F", "Y", "Y", "Y", "Y", "F", "F", "F", "F", "Y", "Y", "F", "F", "F", "F", "F", "F", "F", "F", "Zn", "Zn", "Zn", "Zn", "Zn", "Zn", "Zn", "Zn", "Zn", "Zn", "Cu", "Cu", "Cu", "Cu", "Cu", "Cu", "Cu", "Cu", "Cu", "Cu", "Zn", "Zn", "Zn", "Zn", "Zn", "Zn", "Zn", "Zn", "Zn", "Zn", "Cu", "Cu", "Cu", "Cu", "Cu", "Cu", "Cu", "Cu", "Cu", "Cu", "Zn", "Zn", "Zn", "Zn", "Zn", "Zn", "Zn", "Zn", "Zn", "Zn", "Cu", "Cu", "Cu", "Cu", "Cu", "Cu", "Cu", "Cu", "Cu", "Cu", "Zn", "Zn", "Zn", "Zn", "Zn", "Zn", "Zn", "Zn", "Zn", "Zn", "Cu", "Cu", "Cu", "Cu", "Cu", "Cu", "Cu", "Cu", "Cu", "Cu"], "positions_angstrom": [[-0.987, 6.795, 5.5], [-8.694, 6.795, 5.5], [-4.202, 9.052, 5.818], [-11.909, 9.052, 5.818], [-0.97, 3.662, 6.091], [-6.226, 11.386, 6.091], [-3.184, 5.338, 6.112], [-8.44, 13.062, 6.112], [-2.946, 7.451, 6.529], [-10.653, 7.451, 6.529], [-5.092, 3.462, 6.693], [-10.348, 11.185, 6.693], [-1.115, 8.984, 6.56], [-8.822, 8.984, 6.56], [0.453, 7.324, 7.004], [-7.254, 7.324, 7.004], [-2.931, 3.373, 7.166], [-8.186, 11.096, 7.166], [-1.232, 1.601, 7.388], [-6.487, 9.324, 7.388], [-5.026, 6.955, 7.369], [-10.282, 14.678, 7.369], [0.62, 2.959, 7.475], [-4.636, 10.682, 7.475], [0.86, 5.274, 7.773], [-6.847, 5.274, 7.773], [-1.487, 6.739, 8.098], [-9.194, 6.739, 8.098], [-3.244, 8.944, 8.188], [-10.951, 8.944, 8.188], [-1.248, 3.982, 8.595], [-6.503, 11.705, 8.595], [-3.598, 4.926, 8.676], [-8.853, 12.649, 8.676], [0.817, 7.484, 9.17], [-6.89, 7.484, 9.17], [-3.288, 2.166, 9.217], [-8.543, 9.89, 9.217], [-5.745, 3.548, 9.325], [-11.0, 11.272, 9.325], [-5.464, 5.787, 9.659], [-10.72, 13.51, 9.659], [0.08, 1.859, 9.786], [-5.176, 9.582, 9.786], [-3.614, 7.111, 9.885], [-11.321, 7.111, 9.885], [-1.919, 5.578, 10.058], [-7.174, 13.301, 10.058], [-2.99, 9.286, 10.38], [-10.7, 9.291, 10.389], [-1.276, 7.749, 10.622], [-8.988, 7.761, 10.623], [0.291, 5.277, 10.718], [-7.431, 5.278, 10.69], [-1.886, 1.396, 10.776], [-7.138, 9.127, 10.768], [-1.609, 3.597, 11.161], [-6.873, 11.325, 11.152], [-4.043, 4.961, 11.284], [-9.3, 12.69, 11.294], [1.952, 7.354, 11.345], [-5.773, 7.371, 11.333], [-1.294, 9.962, 11.806], [-9.005, 9.963, 11.834], [-3.645, 10.877, 11.895], [-11.345, 10.886, 11.964], [-1.657, 5.894, 12.315], [-9.342, 5.914, 12.331], [-3.409, 8.113, 12.389], [-11.105, 8.134, 12.405], [-0.542, 1.871, 12.696], [-5.783, 9.591, 12.688], [-0.27, 4.161, 12.949], [-5.489, 11.869, 12.929], [0.111, 7.877, 13.177], [-7.603, 7.926, 13.22], [1.651, 5.465, 13.189], [-6.084, 5.496, 13.092], [-4.405, 3.8, 13.314], [-9.613, 11.583, 13.3], [2.306, 7.554, 13.504], [-5.407, 7.534, 13.491], [-3.776, 5.964, 13.972], [-8.992, 13.71, 13.985], [-2.255, 3.702, 13.874], [-7.493, 11.423, 13.808], [-1.923, 7.411, 13.965], [-9.618, 7.451, 13.989], [-1.718, 9.57, 14.362], [-9.47, 9.666, 14.446], [-3.968, 11.183, 14.436], [-11.84, 11.124, 14.558], [-0.625, 5.684, 14.613], [-8.315, 5.68, 14.611], [-3.897, 8.32, 14.866], [-11.606, 8.319, 14.888], [-5.564, 13.17, 16.7], [-4.296, 17.016, 16.838], [-7.047, 17.769, 16.693], [-8.296, 13.942, 16.986], [-9.868, 18.669, 16.63], [-11.29, 14.627, 16.933], [-12.924, 19.262, 16.719], [-11.462, 23.293, 17.046], [-15.582, 20.184, 16.893], [-14.524, 23.943, 16.915], [-3.6, 14.698, 17.023], [-4.714, 10.882, 17.056], [-5.111, 19.326, 17.056], [-6.303, 15.473, 17.116], [-7.773, 20.107, 17.051], [-9.233, 16.254, 17.024], [-10.974, 20.893, 16.903], [-11.838, 17.037, 17.007], [-13.484, 21.656, 17.104], [-14.939, 17.808, 17.007], [-4.877, 15.134, 19.106], [-3.7, 18.932, 19.055], [-6.485, 19.754, 19.105], [-7.78, 15.864, 19.061], [-9.384, 20.497, 18.955], [-10.547, 16.676, 19.082], [-12.126, 21.304, 19.096], [-13.404, 17.417, 18.997], [-15.059, 22.029, 19.024], [-16.233, 18.235, 19.054], [-4.169, 12.795, 18.914], [-2.843, 16.646, 19.022], [-5.754, 17.41, 18.966], [-6.857, 13.556, 19.015], [-8.519, 18.192, 18.784], [-9.812, 14.328, 18.998], [-11.39, 18.974, 18.796], [-10.103, 22.841, 19.103], [-14.158, 19.75, 19.031], [-13.038, 23.609, 18.986], [-5.506, 13.179, 21.077], [-4.281, 17.041, 21.077], [-7.118, 17.813, 21.077], [-8.344, 13.952, 21.077], [-9.956, 18.585, 21.077], [-11.182, 14.724, 21.077], [-12.794, 19.358, 21.077], [-11.568, 23.219, 21.077], [-15.632, 20.13, 21.077], [-14.406, 23.992, 21.077], [-3.475, 14.724, 21.077], [-4.7, 10.862, 21.077], [-5.087, 19.358, 21.077], [-6.312, 15.496, 21.077], [-7.924, 20.13, 21.077], [-9.15, 16.268, 21.077], [-10.762, 20.902, 21.077], [-11.988, 17.041, 21.077], [-13.6, 21.675, 21.077], [-14.826, 17.813, 21.077], [-4.894, 15.11, 23.132], [-3.668, 18.972, 23.132], [-6.506, 19.744, 23.132], [-7.731, 15.882, 23.132], [-9.343, 20.516, 23.132], [-10.569, 16.655, 23.132], [-12.181, 21.288, 23.132], [-13.407, 17.427, 23.132], [-15.019, 22.061, 23.132], [-16.244, 18.199, 23.132], [-4.088, 12.793, 23.132], [-2.862, 16.655, 23.132], [-5.7, 17.427, 23.132], [-6.925, 13.565, 23.132], [-8.537, 18.199, 23.132], [-9.763, 14.338, 23.132], [-11.375, 18.972, 23.132], [-10.149, 22.833, 23.132], [-14.213, 19.744, 23.132], [-12.987, 23.606, 23.132]]}, "structure_relaxed_by_DFT": {"cell_angstrom": [[2.452, 7.723, 0.0], [-12.963, 7.723, 0.0], [0.0, 0.0, 28.632]], "elements": ["F", "F", "F", "F", "F", "F", "F", "F", "Y", "Y", "F", "F", "F", "F", "Y", "Y", "Y", "Y", "F", "F", "F", "F", "Y", "Y", "F", "F", "F", "F", "F", "F", "F", "F", "F", "F", "F", "F", "F", "F", "F", "F", "Y", "Y", "F", "F", "F", "F", "Y", "Y", "Y", "Y", "F", "F", "F", "F", "Y", "Y", "F", "F", "F", "F", "F", "F", "F", "F", "F", "F", "F", "F", "F", "F", "F", "F", "Y", "Y", "F", "F", "F", "F", "Y", "Y", "Y", "Y", "F", "F", "F", "F", "Y", "Y", "F", "F", "F", "F", "F", "F", "F", "F", "Zn", "Zn", "Zn", "Zn", "Zn", "Zn", "Zn", "Zn", "Zn", "Zn", "Cu", "Cu", "Cu", "Cu", "Cu", "Cu", "Cu", "Cu", "Cu", "Cu", "Zn", "Zn", "Zn", "Zn", "Zn", "Zn", "Zn", "Zn", "Zn", "Zn", "Cu", "Cu", "Cu", "Cu", "Cu", "Cu", "Cu", "Cu", "Cu", "Cu", "Zn", "Zn", "Zn", "Zn", "Zn", "Zn", "Zn", "Zn", "Zn", "Zn", "Cu", "Cu", "Cu", "Cu", "Cu", "Cu", "Cu", "Cu", "Cu", "Cu", "Zn", "Zn", "Zn", "Zn", "Zn", "Zn", "Zn", "Zn", "Zn", "Zn", "Cu", "Cu", "Cu", "Cu", "Cu", "Cu", "Cu", "Cu", "Cu", "Cu"], "positions_angstrom": [[-0.987, 6.795, 5.5], [-8.694, 6.795, 5.5], [-4.202, 9.052, 5.818], [-11.909, 9.052, 5.818], [-0.97, 3.662, 6.091], [-6.226, 11.386, 6.091], [-3.184, 5.338, 6.112], [-8.44, 13.062, 6.112], [-2.946, 7.451, 6.529], [-10.653, 7.451, 6.529], [-5.092, 3.462, 6.693], [-10.348, 11.185, 6.693], [-1.115, 8.984, 6.56], [-8.822, 8.984, 6.56], [0.453, 7.324, 7.004], [-7.254, 7.324, 7.004], [-2.931, 3.373, 7.166], [-8.186, 11.096, 7.166], [-1.232, 1.601, 7.388], [-6.487, 9.324, 7.388], [-5.026, 6.955, 7.369], [-10.282, 14.678, 7.369], [0.62, 2.959, 7.475], [-4.636, 10.682, 7.475], [0.86, 5.274, 7.773], [-6.847, 5.274, 7.773], [-1.487, 6.739, 8.098], [-9.194, 6.739, 8.098], [-3.244, 8.944, 8.188], [-10.951, 8.944, 8.188], [-1.248, 3.982, 8.595], [-6.503, 11.705, 8.595], [-3.598, 4.926, 8.676], [-8.853, 12.649, 8.676], [0.817, 7.484, 9.17], [-6.89, 7.484, 9.17], [-3.288, 2.166, 9.217], [-8.543, 9.89, 9.217], [-5.745, 3.548, 9.325], [-11.0, 11.272, 9.325], [-5.464, 5.787, 9.659], [-10.72, 13.51, 9.659], [0.08, 1.859, 9.786], [-5.176, 9.582, 9.786], [-3.614, 7.111, 9.885], [-11.321, 7.111, 9.885], [-1.919, 5.578, 10.058], [-7.174, 13.301, 10.058], [-2.99, 9.29, 10.386], [-10.699, 9.294, 10.396], [-1.285, 7.753, 10.586], [-8.994, 7.762, 10.587], [0.287, 5.29, 10.675], [-7.429, 5.29, 10.653], [-1.889, 1.374, 10.82], [-7.144, 9.106, 10.813], [-1.596, 3.587, 11.128], [-6.853, 11.312, 11.121], [-4.05, 4.948, 11.252], [-9.305, 12.673, 11.26], [1.982, 7.357, 11.328], [-5.742, 7.37, 11.322], [-1.306, 9.978, 11.774], [-9.015, 9.977, 11.8], [-3.654, 10.889, 11.871], [-11.355, 10.893, 11.928], [-1.661, 5.896, 12.263], [-9.342, 5.911, 12.278], [-3.412, 8.142, 12.353], [-11.105, 8.154, 12.366], [-0.525, 1.871, 12.689], [-5.778, 9.589, 12.688], [-0.262, 4.168, 12.931], [-5.494, 11.872, 12.919], [0.099, 7.911, 13.009], [-7.617, 7.931, 13.056], [1.639, 5.483, 13.12], [-6.087, 5.506, 13.054], [-4.41, 3.813, 13.302], [-9.644, 11.571, 13.315], [2.3, 7.555, 13.514], [-5.415, 7.539, 13.507], [-3.767, 5.981, 13.891], [-8.996, 13.718, 13.889], [-2.259, 3.709, 13.762], [-7.51, 11.428, 13.723], [-1.91, 7.431, 13.904], [-9.612, 7.452, 13.935], [-1.704, 9.575, 14.301], [-9.443, 9.63, 14.37], [-3.971, 11.178, 14.39], [-11.803, 11.146, 14.496], [-0.61, 5.73, 14.535], [-8.31, 5.705, 14.553], [-3.868, 8.322, 14.83], [-11.574, 8.312, 14.844], [-5.572, 13.175, 16.707], [-4.284, 17.039, 16.818], [-7.07, 17.791, 16.77], [-8.289, 13.949, 16.962], [-9.875, 18.653, 16.673], [-11.291, 14.666, 16.898], [-12.89, 19.292, 16.807], [-11.47, 23.272, 17.008], [-15.563, 20.194, 16.896], [-14.503, 23.947, 16.888], [-3.606, 14.709, 16.993], [-4.692, 10.892, 16.986], [-5.121, 19.336, 16.998], [-6.26, 15.491, 17.076], [-7.795, 20.15, 17.013], [-9.227, 16.258, 16.98], [-10.921, 20.887, 16.894], [-11.894, 17.045, 16.972], [-13.493, 21.672, 17.062], [-14.894, 17.81, 16.969], [-4.864, 15.146, 19.048], [-3.691, 18.953, 18.963], [-6.474, 19.766, 19.028], [-7.767, 15.884, 18.968], [-9.376, 20.521, 18.895], [-10.545, 16.674, 18.994], [-12.122, 21.312, 19.016], [-13.408, 17.433, 18.945], [-15.053, 22.052, 18.952], [-16.229, 18.249, 18.971], [-4.159, 12.81, 18.87], [-2.846, 16.668, 18.953], [-5.729, 17.424, 18.931], [-6.848, 13.574, 18.962], [-8.527, 18.221, 18.828], [-9.796, 14.339, 18.95], [-11.373, 18.972, 18.846], [-10.106, 22.86, 19.048], [-14.158, 19.773, 18.996], [-13.03, 23.627, 18.936], [-5.502, 13.183, 20.989], [-4.277, 17.045, 20.989], [-7.114, 17.817, 20.989], [-8.34, 13.956, 20.989], [-9.952, 18.589, 20.989], [-11.178, 14.728, 20.989], [-12.79, 19.362, 20.989], [-11.564, 23.223, 20.989], [-15.627, 20.134, 20.989], [-14.402, 23.996, 20.989], [-3.471, 14.728, 20.989], [-4.696, 10.866, 20.989], [-5.082, 19.362, 20.989], [-6.308, 15.5, 20.989], [-7.92, 20.134, 20.989], [-9.146, 16.272, 20.989], [-10.758, 20.906, 20.989], [-11.984, 17.045, 20.989], [-13.596, 21.679, 20.989], [-14.821, 17.817, 20.989], [-4.89, 15.114, 23.044], [-3.664, 18.976, 23.044], [-6.501, 19.748, 23.044], [-7.727, 15.886, 23.044], [-9.339, 20.52, 23.044], [-10.565, 16.659, 23.044], [-12.177, 21.292, 23.044], [-13.403, 17.431, 23.044], [-15.014, 22.065, 23.044], [-16.24, 18.203, 23.044], [-4.084, 12.797, 23.044], [-2.858, 16.659, 23.044], [-5.695, 17.431, 23.044], [-6.921, 13.569, 23.044], [-8.533, 18.203, 23.044], [-9.759, 14.342, 23.044], [-11.371, 18.976, 23.044], [-10.145, 22.837, 23.044], [-14.208, 19.748, 23.044], [-12.983, 23.61, 23.044]]}, "run_times": ["search of a film's placings with PET-MAD (176 atoms): 176 s on 16 vCPUs (Intel Xeon).", "r²SCAN+rVV10 relaxation of a slab, 5 runs (80 to 176 atoms): 68 to 777 s each on 16 vCPUs (AMD EPYC, Intel Xeon).", "r²SCAN+rVV10 levels of a slab (176 atoms): 292 s on 16 vCPUs (Intel Xeon)."]}